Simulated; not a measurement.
{"formula": "Sc3WRu4", "space_group": "R-3m", "property": "relaxed structure and formation energy", "method": {"name": "r²SCAN", "program": "dft", "known_error": "On alloys and other crystals with few anions or none in our tests, it missed measured formation enthalpies by 0.05 eV per atom and volumes by 1.5% on average. Its competing phases and elements may have used any of our builds. Put on one zero, their energies agreed within 0.13 meV per atom in nine of ten, but about one magnetic run in fifty ended in another state."}, "notes": ["A learned potential took the relaxation's first steps, and DFT finished it. No distortion of lower symmetry was looked for, except any that an order of spins or orbitals brings, so the crystal may be unstable against one.", "The values with spin–orbit coupling rest on a further run, with no atom moved. All the others leave it out.", "The hull is built from a list of measured and predicted phases of these elements, in the same method. Most of those were relaxed by a learned potential and then loosely by DFT, which in a few left the potential's cell as it was.", "In our tests the cohesive energies of 22 transition metals missed by 0.4 eV per atom on average, and a compound carries its elements' errors in proportion.", "The states at the Fermi level are averaged over about 0.1 eV.", "A label such as Sc1 counts that element's sites, in the structure's order.", "The formation energy is relative to hcp Sc (ferromagnetic in r²SCAN, unlike the real metal; the moments lower that metal by about 40 meV per Sc atom), bcc W and hcp Ru.", "Our list of phases has no other structure of this formula, so none was compared."], "structure": {"cell": {"a": 4.475, "c": 21.931}, "sites": [["Sc", "3a", 0, 0, 0], ["Sc", "6c", 0, 0, 0.2514], ["W", "3b", 0, 0, 0.5], ["Ru", "6c", 0, 0, 0.1299], ["Ru", "6c", 0, 0, 0.3805]], "relaxed_in": "r²SCAN", "before_relaxation": {"source": "a guess, made by putting other elements into another crystal's structure, and relaxing or resizing it with learned potentials", "space_group": "R-3m", "cell": {"a": 4.482, "c": 21.992}, "sites": [["Sc", "3a", 0, 0, 0], ["Sc", "6c", 0, 0, 0.2523], ["W", "3b", 0, 0, 0.5], ["Ru", "6c", 0, 0, 0.1303], ["Ru", "6c", 0, 0, 0.3806]]}}, "values": {"formation_energy_eV_per_atom": -0.544, "energy_above_hull_meV_per_atom": 0, "cohesive_energy_eV_per_atom": 6.2, "band_gap_eV": 0.0, "states_at_fermi_level_per_eV_per_atom": 0.28, "unenhanced_sommerfeld_coefficient_mJ_per_K2_per_mol_of_atoms": 0.65, "density_g_per_cm3": 9.47, "volume_Å3_per_atom": 15.85, "magnetic_order": "none", "formation_energy_with_spin_orbit_eV_per_atom": -0.54, "band_gap_with_spin_orbit_eV": 0.0, "states_at_fermi_level_with_spin_orbit_per_eV_per_atom": 0.28, "dimensions_of_bonding": 3, "is_polar": false, "nearest_neighbours_Å": {"W–Ru": 2.62, "Sc–Ru": 2.66}, "neighbours": {"Sc1": "8 Ru (6 at 2.78 and 2 at 2.85 Å) and 6 Sc at 3.15 Å", "Sc2": "8 Ru at 2.66 to 2.83 Å, 3 Sc at 3.15 Å and 3 W at 3.18 Å", "W": "8 Ru (2 at 2.62 and 6 at 2.71 Å) and 6 Sc at 3.18 Å", "Ru1": "5 Sc (1 at 2.66, 3 at 2.79 and 1 at 2.85 Å), 3 W at 2.71 Å and 6 Ru (3 at 3.04 and 3 at 3.16 Å)", "Ru2": "1 W at 2.62 Å, 7 Sc (3 at 2.69, 3 at 2.78 and 1 at 2.83 Å) and 3 Ru at 3.16 Å"}, "lowest_mixture_of_other_formulas": [{"formula": "Sc5WRu6", "space_group": "Cmmm", "share_of_atoms": 0.5, "formation_energy_eV_per_atom": -0.563, "structure_is_from": "Alexandria"}, {"formula": "Sc2WRu3", "space_group": "P-3m1", "share_of_atoms": 0.5, "formation_energy_eV_per_atom": -0.481, "structure_is_by_analogy": true}], "energy_above_that_mixture_meV_per_atom": -22}, "notes_on_the_results": {"notes": ["The relaxed crystal is itself among the listed phases, one built by analogy with a form of ThSc₃Ru₄.", "No lower state came from starting with parallel spins."]}, "run_times": {"relaxation_and_ground_state": ["The learned potential PET-MAD, first guess at the structure, which DFT may not use (8 atoms): 15 s on 4 vCPUs (AMD EPYC).", "r²SCAN single point, 5 runs (8 atoms): from 6 s (256 k-points, light settings) to 16 s (864 k-points) on 4 vCPUs (AMD EPYC), summing to 55 s.", "r²SCAN relaxation (8 atoms, 338 k-points, 6 steps): 22 s on 4 vCPUs (AMD EPYC).", "r²SCAN relaxation (8 atoms, 864 k-points, 5 steps): 13 s on 16 vCPUs (AMD EPYC).", "r²SCAN single point with band energies (8 atoms, 392 k-points, bands at 180 k-points): 9 s on 16 vCPUs (AMD EPYC).", "r²SCAN single point with density of states (8 atoms, 196 k-points, 1,568-point k-mesh for the density of states): 18 s on 4 vCPUs (AMD EPYC).", "r²SCAN+SOC single point with density of states (8 atoms, 196 k-points, 1,568-point k-mesh for the density of states): 19 s on 16 vCPUs (AMD EPYC).", "Together these used 18 vCPU-minutes."]}}